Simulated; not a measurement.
{"formula": "MgSi", "space_group": "Cmcm", "property": "electric field gradients and quadrupole couplings", "method": {"name": "r²SCAN", "program": "dft", "known_error": "In our tests on 74 crystals, 83 quadrupole couplings of various elements lay typically 10% from the measured ones, and within 25% four times in five, though small ones can be far off."}, "notes": ["The gradients are for atoms at rest. Vzz is the tensor's principal value of largest size. A coupling is the size of eQVzz/h, for the isotope's tabulated quadrupole moment Q (Stone, IAEA, INDC(NDS)-0833, 2021). A site's number counts its element's sites in the structure's order."], "caution": "Some of these results are doubtful; see the notes after them.", "structure": {"cell": {"a": 4.326, "b": 11.751, "c": 5.864}, "sites": [["Mg", "4c", 0, 0.0573, 0.25], ["Mg", "4c", 0, 0.7786, 0.25], ["Si", "8f", 0, 0.4008, 0.0478]], "relaxed_in": "r²SCAN", "starting_structure": "a calculated one from the Alexandria database"}, "values": {"sites": {"Mg1": {"Vzz_1e21_V_per_m2": 0.99, "asymmetry": 0.08, "Vzz_axis": "along b", "isotope": "25Mg", "quadrupole_coupling_size_MHz": 4.76, "highest_NQR_line_MHz": 1.43}, "Mg2": {"Vzz_1e21_V_per_m2": 0.61, "asymmetry": 0.91, "Vzz_axis": "along a", "isotope": "25Mg", "quadrupole_coupling_size_MHz": 2.93, "highest_NQR_line_MHz": 0.786}, "Si": {"Vzz_1e21_V_per_m2": 1.49, "asymmetry": 0.73}}}, "ground_state": {"method": "r²SCAN", "program": "dft", "energy_above_hull_meV_per_atom": 157, "magnetic_order": "none"}, "notes_on_the_results": {"notes": ["At Si, a coarser mesh of k-points may change the gradient by up to a quarter, or by 0.04 × 10²¹ V/m² where it is small.", "Where the asymmetry is near 1, Vzz's sign and axis say little.", "The remaining notes are on the crystal's structure and ground state.", "Another structure of this formula, one built by analogy with a form of SrSi, in space group Pnma, lies 41 meV per atom below the crystal."]}, "run_times": {"this_property": ["r²SCAN single point with electric field gradients, 2 runs (8 atoms): 4 s (1,280 k-points) and 11 s (2,646 k-points) on 16 vCPUs (AMD EPYC)."]}}